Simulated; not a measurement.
{"material": "MoSTe on Mo₀.₂₅W₀.₇₅S₂", "family": "stacked monolayers of transition-metal dichalcogenides", "design": {"first": "Mo0.25W0.75S2", "second": "MoSTe"}, "what": "The band offsets of one monolayer on another. The barrier for an electron is the second sheet's conduction edge less the first's, and for a hole the first's valence edge less the second's. Where a sheet's two faces are of different elements, the one named last faces the other sheet. A polar sheet's free structure may be given either way up. No sheet's stability was tested. Structures are Cartesian, in Å.", "method": "Each free sheet is relaxed in r²SCAN+rVV10 within its structure type, after a rough relaxation in PBEsol. Its band edges against the vacuum are HSE06's, with r²SCAN's shift by spin–orbit coupling. A slightly strained common cell, relaxed in r²SCAN+rVV10, adds the dipole that joining makes. It stands for a twisted or incommensurate stack, on which the spacing and binding depend. The sheets' mixing of states and screening of each other are left out, as are excitons, and an alloy is one ordered cell. All is in VASP, without spin polarisation.", "check_against_measurements": {"summary": "Five measured barriers for electrons, all between dichalcogenides of Mo, W or Pt, were missed by 0.07 eV on average, and the difference between two that share a sheet by 0.13 eV, against 0.29 for predicting no change. Three are differences of excitons' energies that neglect their binding, so are probably too small (Baranowski 2017, Catanzaro 2023, Zhao 2024), one is converted from a valence offset (Li 2021, with Goryca 2019's gaps), and the only one from tunnelling spectra was missed by 0.26 eV (Zhang 2025). No polar sheet, no sheet of Zr, Hf or Pd, and no gap or binding energy was checked.", "properties": {"barrier for electrons": {"bar": "missed, with only five measured junctions and four independent changes, where it asks for six of each (their error in a change was 0.13 eV, against 0.29 for predicting none)", "least_change_taken_as_resolved": "0.3 eV"}}, "failed": {"barrier for holes": "an error in a change of 1.12 eV, against a bar of 0.35 and 1.07 for predicting no change, mostly through three doubtful measurements among nine"}}, "first": {"name": "Mo0.25W0.75S2", "formula": "MoW3S8", "structure_type": "trigonal prisms, with the metals ordered in a 2×2 cell", "edges_against_the_facing_vacuum_eV": {"r2SCAN": {"valence": -5.96, "conduction": -4.065}, "HSE06": {"valence": -6.17, "conduction": -3.912}, "HSE06_with_spin_orbit_shift": {"valence": -5.996, "conduction": -3.948}}, "edges_in_this_cell's_zone": ["K", "K"], "gap_eV": 2.048, "least_direct_gap_eV": 2.048, "vacuum_rise_from_far_to_facing_side_eV": -0.0, "before_relaxing": {"symbols": ["S", "Mo", "S", "S", "W", "S", "S", "W", "S", "S", "W", "S"], "cell": [[6.3142, 0.0, 0.0], [-3.1571, 5.468258, 0.0], [0.0, 0.0, 17.153204]], "positions": [[-0.0, 1.822753, 7.0], [0.0, 0.0, 8.576602], [-0.0, 1.822753, 10.153204], [-1.57855, 4.556881, 7.0], [-1.57855, 2.734129, 8.576602], [-1.57855, 4.556881, 10.153204], [3.1571, 1.822753, 7.0], [3.1571, 0.0, 8.576602], [3.1571, 1.822753, 10.153204], [1.57855, 4.556881, 7.0], [1.57855, 2.734129, 8.576602], [1.57855, 4.556881, 10.153204]]}, "relaxed": {"symbols": ["S", "Mo", "S", "S", "W", "S", "S", "W", "S", "S", "W", "S"], "cell": [[6.348721, 0.0, 0.0], [-3.17436, 5.498154, 0.0], [0.0, 0.0, 17.122658]], "positions": [[-0.0, 1.835131, 7.0], [-0.0, 0.0, 8.561329], [-0.0, 1.835131, 10.122658], [-1.58509, 4.580588, 7.0], [-1.58176, 2.752206, 8.561329], [-1.58509, 4.580588, 10.122658], [3.17436, 1.832718, 7.002283], [-0.0, 5.491895, 8.561329], [3.17436, 1.832718, 10.120376], [1.58509, 4.580588, 7.0], [1.58176, 2.752206, 8.561329], [1.58509, 4.580588, 10.122658]]}}, "second": {"name": "MoSTe", "formula": "MoTeS", "structure_type": "trigonal prisms, like MoS₂", "edges_against_the_facing_vacuum_eV": {"r2SCAN": {"valence": -4.525, "conduction": -3.407}, "HSE06": {"valence": -4.752, "conduction": -3.243}, "HSE06_with_spin_orbit_shift": {"valence": -4.738, "conduction": -3.248}}, "edges_in_this_cell's_zone": ["0.06 Å⁻¹ from Γ", "K"], "gap_eV": 1.49, "least_direct_gap_eV": 1.747, "vacuum_rise_from_far_to_facing_side_eV": -1.564, "before_relaxing": {"symbols": ["S", "Mo", "Te"], "cell": [[3.1571, 0.0, 0.0], [-1.57855, 2.734129, 0.0], [0.0, 0.0, 17.622371]], "positions": [[-0.0, 1.822753, 7.0], [0.0, 0.0, 8.576602], [-0.0, 1.822753, 10.622371]]}, "relaxed": {"symbols": ["S", "Mo", "Te"], "cell": [[3.353592, 0.0, 0.0], [-1.676796, 2.904296, 0.0], [0.0, 0.0, 17.358721]], "positions": [[-0.0, 1.936197, 7.0], [-0.0, 0.0, 8.468787], [-0.0, 1.936197, 10.358721]]}}, "alignment": "type II, with electrons in Mo₀.₂₅W₀.₇₅S₂ and holes in MoSTe, 0.88 eV apart", "barriers_from_first_into_second_eV": {"electron": 0.606, "hole": -1.164}, "stack": {"principal_strains": [[-0.0236, -0.0236], [0.0254, 0.0254]], "spacing_A": 3.706, "rigid_binding_meV_per_A2": 17.97, "rise_of_second_sheet_by_the_dipole_eV": -0.094, "before_relaxing": {"symbols": ["S", "Mo", "S", "S", "W", "S", "S", "W", "S", "S", "W", "S", "S", "Mo", "S", "S", "W", "S", "S", "W", "S", "S", "W", "S", "S", "Mo", "S", "S", "W", "S", "S", "W", "S", "S", "W", "S", "S", "Mo", "S", "S", "W", "S", "S", "W", "S", "S", "W", "S", "S", "Mo", "Te", "S", "Mo", "Te", "S", "Mo", "Te", "S", "Mo", "Te", "S", "Mo", "Te", "S", "Mo", "Te", "S", "Mo", "Te", "S", "Mo", "Te", "S", "Mo", "Te", "S", "Mo", "Te", "S", "Mo", "Te", "S", "Mo", "Te", "S", "Mo", "Te"], "cell": [[12.398197, 0.0, 0.0], [-6.199098, 10.737154, 0.0], [0.0, 0.0, 23.973379]], "positions": [[-0.0, 1.791882, 7.0], [0.0, 0.0, 8.561329], [-0.0, 1.791882, 10.122658], [-1.547734, 4.472636, 7.0], [-1.544482, 2.687344, 8.561329], [-1.547734, 4.472636, 10.122658], [3.099549, 1.789526, 7.002283], [-0.0, 5.362465, 8.561329], [3.099549, 1.789526, 10.120376], [1.547734, 4.472636, 7.0], [1.544482, 2.687344, 8.561329], [1.547734, 4.472636, 10.122658], [-3.099549, 7.160459, 7.0], [-3.099549, 5.368577, 8.561329], [-3.099549, 7.160459, 10.122658], [-4.647283, 9.841212, 7.0], [-4.644031, 8.055921, 8.561329], [-4.647283, 9.841212, 10.122658], [-0.0, 7.158103, 7.002283], [-3.099549, 10.731042, 8.561329], [-0.0, 7.158103, 10.120376], [-1.551815, 9.841212, 7.0], [-1.555067, 8.055921, 8.561329], [-1.551815, 9.841212, 10.122658], [6.199098, 1.791882, 7.0], [6.199098, 0.0, 8.561329], [6.199098, 1.791882, 10.122658], [4.651365, 4.472636, 7.0], [4.654616, 2.687344, 8.561329], [4.651365, 4.472636, 10.122658], [9.298647, 1.789526, 7.002283], [6.199098, 5.362465, 8.561329], [9.298647, 1.789526, 10.120376], [7.746832, 4.472636, 7.0], [7.74358, 2.687344, 8.561329], [7.746832, 4.472636, 10.122658], [3.09955, 7.160459, 7.0], [3.09955, 5.368577, 8.561329], [3.09955, 7.160459, 10.122658], [1.551816, 9.841212, 7.0], [1.555067, 8.055921, 8.561329], [1.551816, 9.841212, 10.122658], [6.199098, 7.158103, 7.002283], [3.099549, 10.731042, 8.561329], [6.199098, 7.158103, 10.120376], [4.647283, 9.841212, 7.0], [4.644032, 8.055921, 8.561329], [4.647283, 9.841212, 10.122658], [8.893367, 1.271247, 16.973379], [10.323928, 2.647805, 15.504592], [8.893367, 1.271247, 13.614658], [6.509099, 3.749051, 16.973379], [7.93966, 5.125609, 15.504592], [6.509099, 3.749051, 13.614658], [5.555391, 0.445312, 16.973379], [6.985952, 1.82187, 15.504592], [5.555391, 0.445312, 13.614658], [4.12483, 6.226856, 16.973379], [5.555392, 7.603414, 15.504592], [4.12483, 6.226856, 13.614658], [3.171123, 2.923117, 16.973379], [4.601684, 4.299675, 15.504592], [3.171123, 2.923117, 13.614658], [-3.981683, 10.356531, 16.973379], [3.647976, 0.995935, 15.504592], [-3.981683, 10.356531, 13.614658], [1.740562, 8.704661, 16.973379], [3.171123, 10.081219, 15.504592], [1.740562, 8.704661, 13.614658], [0.786854, 5.400921, 16.973379], [2.217415, 6.777479, 15.504592], [0.786854, 5.400921, 13.614658], [-0.166853, 2.097182, 16.973379], [1.263708, 3.47374, 15.504592], [-0.166853, 2.097182, 13.614658], [5.078538, 9.530596, 16.973379], [0.31, 0.17, 15.504592], [5.078538, 9.530596, 13.614658], [-1.597414, 7.878726, 16.973379], [-0.166853, 9.255284, 15.504592], [-1.597414, 7.878726, 13.614658], [9.847075, 4.574986, 16.973379], [-1.120561, 5.951544, 15.504592], [9.847075, 4.574986, 13.614658], [7.462807, 7.052791, 16.973379], [-3.504829, 8.429349, 15.504592], [7.462807, 7.052791, 13.614658]]}, "relaxed": {"symbols": ["S", "Mo", "S", "S", "W", "S", "S", "W", "S", "S", "W", "S", "S", "Mo", "S", "S", "W", "S", "S", "W", "S", "S", "W", "S", "S", "Mo", "S", "S", "W", "S", "S", "W", "S", "S", "W", "S", "S", "Mo", "S", "S", "W", "S", "S", "W", "S", "S", "W", "S", "S", "Mo", "Te", "S", "Mo", "Te", "S", "Mo", "Te", "S", "Mo", "Te", "S", "Mo", "Te", "S", "Mo", "Te", "S", "Mo", "Te", "S", "Mo", "Te", "S", "Mo", "Te", "S", "Mo", "Te", "S", "Mo", "Te", "S", "Mo", "Te", "S", "Mo", "Te"], "cell": [[12.398197, 0.0, 0.0], [-6.199098, 10.737154, 0.0], [0.0, 0.0, 24.186243]], "positions": [[0.000778, 1.789517, 7.0], [-0.000754, -0.001108, 8.586403], [0.001251, 1.787028, 10.170165], [-1.548954, 4.475175, 7.002095], [-1.544364, 2.687238, 8.58598], [-1.544357, 4.47291, 10.177129], [3.100746, 1.788808, 7.003589], [0.001827, 5.364361, 8.589895], [3.098994, 1.784846, 10.176722], [1.550872, 4.474148, 7.002795], [1.547167, 2.685449, 8.588012], [1.551312, 4.470772, 10.17984], [-3.099253, 7.157825, 7.003446], [-3.098296, 5.368825, 8.592115], [-3.099637, 7.157765, 10.182232], [-4.649039, 9.840893, 7.001564], [-4.646321, 8.053592, 8.589796], [-4.652949, 9.839107, 10.175339], [4.9e-05, 7.15871, 7.004487], [-3.100064, 10.730863, 8.589395], [0.000813, 7.158419, 10.180984], [-1.549581, 9.841694, 7.003533], [-1.553618, 8.054664, 8.591328], [-1.551697, 9.840913, 10.182328], [6.198566, 1.789986, 7.003603], [6.198192, 0.000851, 8.592366], [6.200305, 1.791293, 10.181945], [4.64968, 4.473774, 7.004365], [4.653329, 2.686154, 8.591613], [4.649624, 4.472928, 10.18359], [9.297915, 1.790707, 7.001761], [6.198929, 5.36412, 8.592041], [9.301922, 1.793108, 10.171518], [7.748753, 4.474655, 7.003569], [7.745246, 2.687925, 8.589855], [7.750963, 4.475083, 10.181807], [3.098824, 7.157754, 7.003281], [3.099868, 5.368504, 8.59319], [3.097288, 7.160604, 10.181238], [1.548314, 9.842761, 7.002533], [1.552957, 8.056257, 8.590701], [1.54929, 9.846623, 10.179012], [6.198477, 7.157143, 7.004033], [3.098413, 10.734291, 8.586743], [6.195555, 7.158868, 10.178771], [4.648419, 9.841888, 7.000516], [4.643921, 8.055229, 8.589134], [4.645469, 9.84508, 10.171986], [8.892131, 1.270958, 17.186156], [10.321964, 2.648154, 15.74372], [8.89055, 1.267313, 13.88734], [6.510823, 3.748593, 17.184792], [7.938575, 5.125595, 15.742096], [6.506692, 3.748338, 13.881123], [5.555152, 0.444559, 17.185102], [6.984626, 1.821394, 15.74249], [5.555808, 0.445161, 13.881784], [4.125194, 6.227133, 17.184946], [5.556994, 7.601917, 15.743287], [4.126981, 6.225049, 13.882228], [3.169533, 2.92318, 17.185881], [4.602179, 4.300009, 15.743305], [3.172047, 2.927697, 13.883395], [-3.98254, 10.357359, 17.184729], [3.648842, 0.997399, 15.742412], [-3.977468, 10.359942, 13.885039], [1.740688, 8.703057, 17.185286], [3.170884, 10.079265, 15.743458], [1.741588, 8.700263, 13.882832], [0.785462, 5.401479, 17.18466], [2.217793, 6.776421, 15.742062], [0.784709, 5.402932, 13.88296], [-0.166034, 2.096884, 17.186243], [1.263749, 3.475586, 15.743021], [-0.168618, 2.100586, 13.889189], [5.080055, 9.531235, 17.186006], [0.311362, 0.17055, 15.743328], [5.081942, 9.52765, 13.888308], [-1.59717, 7.879222, 17.184594], [-0.166652, 9.254671, 15.740932], [-1.597426, 7.879503, 13.880749], [-2.551816, 4.574689, 17.18524], [-1.121927, 5.952204, 15.741412], [-2.556035, 4.575442, 13.883969], [7.464656, 7.052696, 17.185842], [-3.503888, 8.429904, 15.741633], [7.464623, 7.052782, 13.88247]]}}, "run_times": ["r²SCAN+rVV10 relaxation of a free sheet in VASP, on 5×5 k-points (12 atoms): 1,694 s on 16 vCPUs (AMD EPYC).", "r²SCAN and HSE06 bands of a free sheet in VASP, on 6×6 k-points (12 atoms): 238 s on 60 vCPUs (Intel Xeon).", "r²SCAN bands of a free sheet with spin–orbit coupling in VASP, on 6×6 k-points (12 atoms): 165 s on 60 vCPUs (Intel Xeon).", "r²SCAN+rVV10 relaxation of a free sheet in VASP, on 10×10 k-points (3 atoms): 472 s on 16 vCPUs (Intel Xeon).", "r²SCAN and HSE06 bands of a free sheet in VASP, on 18×18 k-points (3 atoms): 262 s on 16 vCPUs (Intel Xeon).", "r²SCAN bands of a free sheet with spin–orbit coupling in VASP, on 36×36 k-points (3 atoms): 470 s on 16 vCPUs (Intel Xeon).", "r²SCAN+rVV10 search for the stack's spacing in VASP, on 2×2 k-points (87 atoms): 1,476 s on 60 vCPUs (Intel Xeon).", "r²SCAN+rVV10 relaxation of the stack in VASP, on 2×2 k-points (87 atoms): 1,779 s on 60 vCPUs (Intel Xeon).", "r²SCAN+rVV10 energy and dipole of the stack in VASP, on 2×2 k-points (87 atoms): 831 s on 60 vCPUs (Intel Xeon).", "r²SCAN+rVV10 energy and dipole of the stack's lower sheet in VASP, on 2×2 k-points (48 atoms): 617 s on 60 vCPUs (AMD EPYC).", "r²SCAN+rVV10 energy and dipole of the stack's upper sheet in VASP, on 2×2 k-points (39 atoms): 539 s on 60 vCPUs (AMD EPYC)."]}